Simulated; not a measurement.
{"formula": "Ni3PtO2(BO3)2", "space_group": "C2/m", "property": "lattice thermal conductivity", "of": {"temperature_K": 600}, "method": {"name": "the phonons' Boltzmann equation with three-phonon, four-phonon and isotope scattering but none by spins, and wave-like tunnelling between branches, on forces from r²SCAN+U", "program": "The DFT code, phono3py 4.13 and FourPhonon 1.3, with our own scripts for the force constants", "known_error": "In our test of r²SCAN near 300 K on 44 crystals that are bonded in three dimensions, it lay typically 13% above single crystals' measured values and 50% above polycrystals', and one in ten was off by a factor of 2. None of those was a metal or a magnet, or held hydrogen."}, "notes": ["Ni and Pt are ordered here on sites with like surroundings, over which a real sample may mix them at random. The conductivity is the ordered model's. Scattering by disorder is left out, so the disordered alloy's may be several times lower, above all where it mixes unlike masses.", "The conductivity is a mean over directions, for the perfect lattice as it is at 0 K, whether or not that survives to this temperature.", "The force constants were fitted to the forces in 50 randomly displaced supercells, with Born charges found by perturbation theory with PBEsol+U, on the crystal as relaxed in that, with a U of 6.2 eV on Ni.", "The forces are those of the antiferromagnetic state that was calculated, at 0 K. Heat that the spins carry is left out, and so is their scattering of phonons. That scattering would lower the lattice's part, above all where the spins are disordered. In our test at 300 K, MnF₂, MnO and MnTe, and NiO and Fe₂O₃ with a U, came out at 0.7 to 1.4 times their measured conductivities, but Cr₂O₃ at 3.4 times.", "The strongest bonds set the cubic forces' share, which says little of a loosely held atom.", "The carriers' medians are weighted by the heat that each mode carries, and that of the free path needn't be the product of the other two. These medians follow whichever modes still carry the heat, so more scattering can raise them.", "The carriers' speed along a direction is only its part that way, and the figures that name no direction are of the mean.", "Branches are counted from the lowest at each wavevector.", "The phonons' mesh has 546 wavevectors, and a listed mode's share of the heat is that of all its equivalent wavevectors together. The modes nearest Γ also stand for the longer waves that the mesh misses, so their shares, and those of the lowest frequencies, depend on the mesh.", "Tunnelling between branches is in the conductivity, and is left out of the shares of the heat and of the medians.", "An element's sites are numbered in the order in which the structure lists them.", "The heat capacity and the diffusivity too are the vibrations' alone.", "Wavevectors q are in the reciprocal axes of the conventional cell.", "The values leave out spin–orbit coupling.", "The remaining notes are on the crystal's structure and ground state.", "In our tests on oxides of divalent Mn or Ni, the gap in r²SCAN with a U was mostly too narrow, by up to 1.8 eV.", "r²SCAN+U can choose the wrong magnetic order, or give one to a crystal that really has none."], "values": {"conductivity_W_per_m_K": 10, "conductivity_by_axis_W_per_m_K": {"a": 5.8, "b": 15, "c": 9.8}, "isotopically_pure_conductivity_W_per_m_K": 10, "conductivity_in_100_nm_grains_W_per_m_K": 6.9, "conductivity_by_axis_within_one_100_nm_grain_W_per_m_K": {"a": 3.2, "b": 11, "c": 6.2}, "frequency_below_which_heat_is_carried_in_100_nm_grains_cm-1": {"50%": 109, "90%": 225}, "percent_of_heat_by_the_lowest_three_branches_in_100_nm_grains": 66, "lattice_thermal_diffusivity_mm2_per_s": 2.8, "isochoric_heat_capacity_MJ_per_m3_K": 3.74, "heat_carriers": {"median_free_path_nm": 32, "median_speed_km_per_s": 3.3, "median_lifetime_ps": 8.8, "percent_of_heat_capacity_that_carries_half_the_heat": 1.0}, "heat_carriers_along_the_best_direction": {"median_speed_km_per_s": 2.5, "median_lifetime_ps": 6.4, "percent_of_heat_capacity_that_carries_half_the_heat": 1.5}, "heat_carriers_along_the_worst_direction": {"median_speed_km_per_s": 2.6, "median_lifetime_ps": 18, "percent_of_heat_capacity_that_carries_half_the_heat": 0.13}, "frequency_below_which_heat_is_carried_cm-1": {"50%": 82, "90%": 192}, "percent_of_heat_by_frequency_cm-1": {"0 to 50": 24, "50 to 100": 35, "100 to 150": 22, "150 to 200": 9, "200 to 250": 4, "250 to 300": 1, "over 300": 4}, "percent_of_heat_by_branch": {"1": 30, "2": 26, "3": 20, "4": 7, "5": 3, "6": 1, "7 to 42": 12}, "modes_that_carry_the_most_heat": [{"branch": 2, "at": "q = (1/3, 0, 0)", "equivalent_wavevectors": 2, "frequency_cm-1": 26, "speed_km_per_s": 3.8, "lifetime_ps": 120, "percent_of_heat": 2.9}, {"branch": 3, "at": "q = (0, 1/13, 0)", "equivalent_wavevectors": 2, "frequency_cm-1": 53, "speed_km_per_s": 6.4, "lifetime_ps": 26, "percent_of_heat": 2.3}, {"branch": 1, "at": "q = (0, 1/13, 1/7)", "equivalent_wavevectors": 4, "frequency_cm-1": 41, "speed_km_per_s": 3.4, "lifetime_ps": 52, "percent_of_heat": 2.3}, {"branch": 3, "at": "q = (1/3, 1/13, 0)", "equivalent_wavevectors": 4, "frequency_cm-1": 63, "speed_km_per_s": 5.7, "lifetime_ps": 20, "percent_of_heat": 2.2}, {"branch": 1, "at": "q = (1/3, 0, 0)", "equivalent_wavevectors": 2, "frequency_cm-1": 18, "speed_km_per_s": 2.7, "lifetime_ps": 180, "percent_of_heat": 2.1}, {"branch": 2, "at": "q = (0, 1/13, 1/7)", "equivalent_wavevectors": 4, "frequency_cm-1": 47, "speed_km_per_s": 3.8, "lifetime_ps": 36, "percent_of_heat": 2.0}, {"branch": 1, "at": "q = (1/3, 1/13, 0)", "equivalent_wavevectors": 4, "frequency_cm-1": 35, "speed_km_per_s": 3.5, "lifetime_ps": 42, "percent_of_heat": 1.9}, {"branch": 2, "at": "q = (0, 0, 1/7)", "equivalent_wavevectors": 2, "frequency_cm-1": 36, "speed_km_per_s": 4.0, "lifetime_ps": 46, "percent_of_heat": 1.8}], "heat_capacity_weighted_anharmonic_linewidth_percent_of_frequency": 2.3, "cubic_forces_at_classical_thermal_displacements_percent_of_harmonic": 18, "four_phonon_percent_of_heat_carrying_phonons_scattering": 9, "tunnelling_percent_of_conductivity": 3}, "structure": {"cell": {"a": 16.596, "b": 3.111, "c": 5.221, "beta": 90.97}, "sites": [["Ni", "2a", 0, 0, 0], ["Ni", "4i", 0.1834, 0, 0.344], ["Pt", "2d", 0, 0.5, 0.5], ["B", "4i", 0.3488, 0, 0.1494], ["O", "4i", 0.0589, 0, 0.3418], ["O", "4i", 0.3074, 0, 0.373], ["O", "4i", 0.3203, 0, 0.9087], ["O", "4i", 0.4359, 0, 0.1693]], "relaxed_in": "r²SCAN+U (U = 2.4 eV on Ni)", "starting_structure": "a guess, made by putting other elements into another crystal's structure, and relaxing or resizing it with learned potentials"}, "ground_state": {"method": "r²SCAN+U", "program": "dft", "energy_above_hull_meV_per_atom": 0, "magnetic_order": "antiferromagnetic"}, "notes_on_the_results": {"notes": ["The conductivity would be 10% higher without four-phonon scattering, and 1% lower in the relaxation-time approximation.", "Our own correction for the longest sound waves, which phono3py's mesh samples poorly, gives 13% of the conductivity.", "The grains' walls are taken to scatter every phonon. The conductivity in grains includes 0.36 W/(m K) of tunnelling, which was calculated again with the walls' scattering added to the modes' widths. The values by axis within one grain include tunnelling.", "Tunnelling isn't calculated again for the mean values without four-phonon scattering and with one isotope of each element, but is held at 0.36 W/(m K).", "By the fitted force constants, the lowest optical mode at Γ is 84 cm⁻¹, moving the atoms mostly along b, with 50% of its kinetic energy on Ni (40% on Ni2), 26% on O (10% on O2) and 22% on Pt; and the lowest mode of the waves that double the cell, at the zone-boundary point q = (1, 0, 0), is 42 cm⁻¹, moving the atoms mostly along b, with 57% of its kinetic energy on Pt, 22% on Ni (19% on Ni1) and 19% on O (10% on O4). A mode can be low because its atoms are heavy, so these shares needn't show which atom is held most loosely.", "A separate calculation of its harmonic spectrum, by frozen waves, found no imaginary mode at its own wavevectors."]}, "run_times": {"this_property": ["Drawing of randomly displaced supercells: 3 s on 4 vCPUs (Intel Xeon).", "r²SCAN+U single point, 54 runs (spin-polarised): from 15 s (84 atoms, 4 k-points) to 2.3 min (140 atoms, 2×2×2 k-mesh) on 16 vCPUs, summing to 48 min.", "PBEsol+U single point (28 atoms, 40 k-points, spin-polarised): 22 s on 4 vCPUs (Intel Xeon).", "PBEsol+U single point (28 atoms, 144 k-points, spin-polarised): 22 s on 16 vCPUs (Intel Xeon).", "PBEsol+U relaxation (28 atoms, 40 k-points, spin-polarised, 5 steps): 10 s on 16 vCPUs (AMD EPYC).", "PBEsol+U single point with band energies, 3 runs (28 atoms, 144 k-points, spin-polarised): from 21 s (bands at 90 k-points) to 32 s (bands at 15 k-points) on 16 vCPUs, summing to 80 s.", "PBEsol+U DFPT permittivity and Born charges with their ground state (28 atoms, 81 k-points, further k-points of its own for the field's response, spin-polarised): 1.9 min on 16 vCPUs (Intel Xeon).", "phono3py and FourPhonon, phonon Boltzmann transport with three-phonon scattering and randomly sampled four-phonon processes, after a fit of force constants to given forces (14 atoms, 546 three-phonon q-points): 5.9 min on 16 vCPUs (Intel Xeon).", "Together these used 15 vCPU-hours."]}}